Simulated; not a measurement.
{"formula": "Li2IrGa", "space_group": "F-43m", "property": "orbital make-up of the electronic states", "method": {"name": "r²SCAN, with Löwdin's projections of the states", "program": "our DFT code", "known_error": "In our tests on 61 crystals, our DFT code and VASP agreed within 0.05 eV on a centre and 1 point on a share nine times in ten, but another choice of orbitals often changes a share by 10 to 60% of itself, and typically moves a centre by 0.1 eV, or by 0.3 for an early metal's d and 0.7 for a metal's p."}, "notes": ["Our DFT code projects the states on free atoms' orbitals, made orthogonal by Löwdin's method, and our own script averages over energy, so counts and shares are approximate.", "A shell's centre is the mean energy of the middle 80% of its filled states, over all its element's atoms, and its marks are the means around their 10% and 90% points. Its count includes its share of the bonds, so a formally empty shell has one too.", "Energies are from the Fermi level, and states are counted down to −12 eV, or −17 for Ga 4s and Ga 4p. A shell may have gaps between its marks, so its centre is a mean and needn't be a level. Weight in a distant band can pull a mark far out, and the centre too.", "Densities of states are of both spins, and are converged to about 5%, except beside narrow peaks and in dips. Those at the Fermi level are averaged over about 0.1 eV, so beside a steep edge they take in its tail.", "The rest of the states lies in shells that aren't named, such as most elements' outer s, or in no orbital, as between the atoms. Most metals' empty p shells aren't projected on, so their neighbours' counts and shares take in part of that weight.", "These states are calculated without spin–orbit coupling, which would split Ir 5d."], "structure": {"cell": {"a": 5.939}, "sites": [["Li", "4a", 0, 0, 0], ["Li", "4c", 0.25, 0.25, 0.25], ["Ir", "4b", 0.5, 0.5, 0.5], ["Ga", "4d", 0.75, 0.75, 0.75]], "relaxed_in": "r²SCAN", "starting_structure": "a calculated one from the Materials Project"}, "values": {"filled_shells": {"Ir 5d": {"electrons_per_atom": 8.4, "centre_eV": -2.26, "lower_mark_eV": -3.7, "upper_mark_eV": -1.1}, "Ga 4s": {"electrons_per_atom": 1.3, "centre_eV": -6.94, "lower_mark_eV": -8.2, "upper_mark_eV": -3.0}, "Ga 4p": {"electrons_per_atom": 2.5, "centre_eV": -3.13, "lower_mark_eV": -4.7, "upper_mark_eV": -0.8}}, "states_at_the_fermi_level_per_eV_per_atom": 0.27, "mean_states_per_eV_per_atom_in_ranges_from_the_fermi_level": {"−1.5 to 0 eV": 0.36, "−0.3 to 0 eV": 0.28, "0 to 0.3 eV": 0.27, "0 to 1.5 eV": 0.3}, "shares_at_the_fermi_level_percent": {"Ir 5d": 40, "Ga 4p": 35, "Ga 4s": 5, "the rest": 20}, "states_at_the_fermi_level_per_eV_per_atom_of_its_element": {"Ir 5d": 0.43, "Ga 4s": 0.053, "Ga 4p": 0.38}}, "ground_state": {"method": "r²SCAN", "program": "our DFT code", "energy_above_hull_meV_per_atom": 0, "magnetic_order": "none"}, "notes_on_the_results": {"notes": ["Within 1.5 eV of the Fermi level the density of states, per eV and atom and averaged over about 0.1 eV, is highest (1.42) at the lower end of that range. Within 1.5 eV of the Fermi level it is lowest (0.27) at +0.15 eV."]}, "run_times": {"this_property": ["Our DFT code, r²SCAN single point with density of states (4 atoms, 10×10×10 k-mesh, 19×19×19 k-mesh for the density of states): 15 s on 4 vCPUs (AMD EPYC)."]}}